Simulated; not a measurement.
{"formula": "Sr4Si2O7F2", "space_group": "P2_1/c", "property": "spin–orbit splittings at the band edges", "method": {"name": "r²SCAN with spin–orbit coupling", "program": "dft", "known_error": "In our tests on 11 semiconductors with no atom heavier than tellurium, r²SCAN's split-off energies were typically 5% under the measured ones (in Carrier and Wei, arXiv:cond-mat/0403409), while its gaps are usually too narrow, and its spin splittings have had only one test against measurement (Sakano et al., arXiv:1205.3005)."}, "notes": ["The bands, and so the gap, were made self-consistent with spin–orbit coupling, with no atom moved.", "The crystal has an inversion, which with time reversal keeps every level twofold, so no band's spins are split.", "Coordinates of k are in the reciprocal axes of the conventional cell.", "The remaining notes are on the crystal's structure and ground state.", "The gap in r²SCAN is typically 20 to 30% too narrow, by our tests."], "structure": {"cell": {"a": 7.951, "b": 11.092, "c": 11.314, "beta": 110.26}, "sites": [["Sr", "4e", 0.0297, 0.0885, 0.3051], ["Sr", "4e", 0.1692, 0.6363, 0.5795], ["Sr", "4e", 0.3371, 0.1361, 0.9192], ["Sr", "4e", 0.4669, 0.5767, 0.181], ["Si", "4e", 0.1474, 0.199, 0.6288], ["Si", "4e", 0.2654, 0.7, 0.8668], ["O", "4e", 0.06, 0.7268, 0.8708], ["O", "4e", 0.132, 0.2329, 0.4859], ["O", "4e", 0.1999, 0.06, 0.6691], ["O", "4e", 0.2684, 0.2115, 0.2389], ["O", "4e", 0.2793, 0.5609, 0.8276], ["O", "4e", 0.2721, 0.7111, 0.2543], ["O", "4e", 0.3954, 0.7343, 0.0076], ["F", "4e", 0.0746, 0.0061, 0.9013], ["F", "4e", 0.4265, 0.503, 0.6034]], "relaxed_in": "r²SCAN", "starting_structure": "a guess, made by putting other elements into another crystal's structure, and relaxing or resizing it with learned potentials"}, "values": {"r²SCAN_gap_without_the_coupling_eV": 5.0, "r²SCAN_gap_with_the_coupling_eV": 5.0, "valence_top_at": "zone-boundary point k = (0.5, 0, 0)", "conduction_bottom_at": "Γ", "valence_spin_splitting_meV": 0, "valence_spin_splitting_coefficient_α_eV_Å": 0, "conduction_spin_splitting_meV": 0, "conduction_spin_splitting_coefficient_α_eV_Å": 0}, "ground_state": {"method": "r²SCAN", "program": "dft", "energy_above_hull_meV_per_atom": 0, "magnetic_order": "none"}, "notes_on_the_results": {"notes": ["Without the coupling, neither edge is a threefold level that lies clear of the other bands, so no split-off energy is given."]}, "run_times": {"this_property": ["r²SCAN+SOC single point with band energies (60 atoms, 12 k-points, with a search for the band edges over many further k-points): 76 s on 16 vCPUs (AMD EPYC)."]}}